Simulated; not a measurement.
{"formula": "CeRu2Si2", "space_group": "I4/mmm", "property": "the elastic constants, and the bulk, shear and Young's moduli", "method": {"name": "small strains, starting from the crystal as relaxed in revTPSS", "program": "VASP 6.6.1", "run_in": "revTPSS", "as_run": ["VASP strained the relaxed crystal, in revTPSS."], "in_general": "The cell is strained slightly along each independent direction, its atoms are relaxed, and the elastic constants are read from the stresses, in the ground state's own method and magnetic order. The moduli are Hill's means for a dense polycrystal at 0 K. They say how a perfect crystal gives at first, and nothing of when it yields or breaks. Our DFT code, VASP or ABINIT gives the forces and stresses, and our own scripts fit the constants to them. Outside our DFT code they also relax the atoms, and they correct VASP's stress for its cutoff."}, "notes": ["VASP strained the relaxed crystal, in revTPSS."], "values": {"bulk_modulus_in_GPa": null, "shear_modulus_in_GPa": null, "Young's_modulus_in_GPa": null}, "structure": {"cell": {"a": 4.16, "c": 9.605}, "sites": [["Ce", "2a", 0, 0, 0], ["Ru", "4d", 0, 0.5, 0.25], ["Si", "4e", 0, 0, 0.3691]], "relaxed_in": "revTPSS", "starting_structure": "a measured one from the Crystallography Open Database"}, "notes_on_the_results": {"notes": ["Stiffness: no result. A strained cell's calculation didn't finish."]}, "run_times": {"this_calculation": ["The learned potential PET-OMat, finite-difference Hessian to precondition DFT's relaxation (10 atoms): 11 s on 4 vCPUs (AMD EPYC).", "VASP, revTPSS relaxation in a fixed cell for the elastic constants, unfinished (10 atoms, 1,176 k-points, spin-polarised): 5.0 h on 32 vCPUs (AMD EPYC).", "Together these used 160 vCPU-hours."]}}